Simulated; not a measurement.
{"formula": "Na2TlFeO4", "space_group": "P2/m", "property": "magnetic ground state among collinear orders", "method": {"name": "r²SCAN+U (U = 2.5 eV on Fe)", "program": "dft", "known_error": "On oxides and halides with a U in our tests, it told rightly whether a magnet has a net moment or is an antiferromagnet in 158 of 184, missed measured ordered moments by 0.3 μB on average, and gave an order to 10 of 11 that really have none. Its competing phases and elements may have used any of our builds. Put on one zero, their energies agreed within 0.13 meV per atom in nine of ten, but about one magnetic run in fifty ended in another state."}, "notes": ["The moments are spins alone, and a site's is that within a sphere whose radius is about 0.4 of its atom's shortest bond.", "A label such as O1 counts that element's sites, in the structure's order.", "The values with spin–orbit coupling rest on a further run, with no atom moved and the spins started along c. All the others leave it out.", "In our tests on oxides, the gap in r²SCAN with a U missed measured ones by 0.5 eV on average, and was about as often too wide as too narrow."], "caution": "Some of these results are doubtful; see the notes after them.", "values": {"magnetic_order": "antiferromagnetic", "kind_of_order_is_decided_in_this_method": true, "net_moment_μB_per_formula_unit": 0.0, "site_moments_μB": {"Fe": [4.04, -4.04], "O1": [0.09, -0.09], "O2": [0.2, -0.2]}, "with_spin_orbit": {"sizes_of_spin_moments_μB": {"Fe": 4.04, "O": {"from": 0.09, "to": 0.2}}}, "without_it_on_the_same_k_points": {"sizes_of_spin_moments_μB": {"Fe": 4.04, "O": {"from": 0.09, "to": 0.2}}}, "list_of_orders": [{"order": "the ground state's order (spins opposed in none of the Fe–Fe pairs at 3.19 Å, all at 5.60 Å and all at 5.72 Å)", "energy_meV_per_magnetic_atom": -4.1}, {"order": "spins opposed in none of the Fe–Fe pairs at 3.19 Å, all at 5.60 Å and half at 5.72 Å", "energy_meV_per_magnetic_atom": -3.8}, {"order": "spins opposed in none of the Fe–Fe pairs at 3.19 Å, all at 5.60 Å and none at 5.72 Å", "energy_meV_per_magnetic_atom": -3.7}, {"order": "spins opposed in half of the Fe–Fe pairs at 3.19 Å, all at 5.60 Å and none at 5.72 Å", "energy_meV_per_magnetic_atom": -3.1}, {"order": "parallel spins", "energy_meV_per_magnetic_atom": 0}, {"order": "spins opposed in all of the Fe–Fe pairs at 3.19 Å, none at 5.60 Å and none at 5.72 Å", "energy_meV_per_magnetic_atom": 1.5}]}, "structure": {"cell": {"a": 5.596, "b": 3.191, "c": 5.723, "beta": 109.08}, "sites": [["Na", "1a", 0, 0, 0], ["Na", "1e", 0.5, 0.5, 0], ["Tl", "1f", 0, 0.5, 0.5], ["Fe", "1g", 0.5, 0, 0.5], ["O", "2m", 0.2671, 0, 0.7159], ["O", "2n", 0.2847, 0.5, 0.2912]], "relaxed_in": "r²SCAN+U (U = 2.5 eV on Fe)", "starting_structure": "a calculated one from the Alexandria database"}, "ground_state": {"method": "r²SCAN+U", "program": "dft", "energy_above_hull_meV_per_atom": 54}, "notes_on_the_results": {"notes": ["By their coarse meshes of k-points, the list's energies can be several meV off.", "Spins are parallel out to 3.19 Å, and opposed in all of the Fe–Fe pairs at 5.60 Å and in all at 5.72 Å. The spins form alternating (1 0 −1) layers, 4.6 Å apart.", "This is the lowest state found from 12 collinear starts. The list's distances and energies, per Fe, are from rougher runs with fewer k-points, on the structure relaxed from parallel spins. With the full k-points, and relaxed only where that promised a gain, this state lies 4.0 meV per Fe below parallel spins. Relaxing this order promised next to no gain, so its structure is the one to which the parallel start relaxed. The list leaves out further states, from −2.7 up."]}}